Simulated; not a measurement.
{"material": "TiNi₂Ga on GaN(0001)", "family": "contacts to nitride semiconductors", "design": {"semiconductor": "GaN", "face": "(0001)", "contact": "TiNi2Ga"}, "name": "TiNi₂Ga on GaN(0001)", "semiconductor": "GaN", "semiconductor_face": "(0001)", "contact": "TiNi2Ga", "contact_structure": "relaxed from COD 1522461", "contact_space_group": "Fm-3m", "spin": "none, so any magnetic order is left out", "terminating_element": null, "segregated_element": null, "method": "Periodic cells of alternating semiconductor and contact, each with two interfaces and its own orientation of the contact, which takes the strain. The learned potential PET-MAD chose each cell's endings and arrangement. Our DFT code then relaxed all but the semiconductor's middle in r²SCAN (PAW, 480 eV). A barrier joins r²SCAN's Fermi level to the bulk's HSE06 band edges through the electrostatic potential in that middle, with spin–orbit coupling in the valence edge. It is the named face's, and the interface energy is the mean of that face's and the opposite one's. The interface energy is against the bulk semiconductor and the strained contact, whose strain energy is the learned potential's, at the chemical potentials given, which are in the middle of any range that is left free, and against the pure element for any added atoms. That with no reservoir has each cell at the potentials that favour it least, of those that the two crystals allow. A relaxation has settled once its forces are under 0.12 eV/Å and the next step promises under 0.03 eV, or once they are under 0.35 eV/Å and two steps have gained under 0.03 eV.", "check_against_measurements": {"summary": "This method failed its comparison with measurements on such contacts. Against published electron barriers of 13 contacts on GaN and AlN, it was 1.16 eV off (root mean square), though studies of n-type and p-type layers differ by more than that among themselves. Within one study, the difference between two contacts was 1.00 eV off, which is worse than the 0.42 eV of predicting none. AlGaN₂, BN, most compounds and interface energies are unchecked. That comparison came before the search was made to favour stoichiometric faces, and a rerun of most of its cases was still worse than predicting none. The calculated gaps of GaN and AlN are 3.15 and 5.61 eV, against a measured 3.43 (Liu et al., MRS Proceedings) and 6.02 (Physical Review B 82, 075208, 2010). So these values are this method's, and aren't known to be a real contact's.", "properties": {}}, "notes": ["on this polar face the barrier is rough, as the potential's slope in the semiconductor's middle is followed in a straight line to the face", "every interface is clean and at 0 K; the search lets the outer 3 to 4 Å of each crystal mix, which for a reactive metal can take up most or all of the contact, as that may be only 11 Å thick", "the search is short and can miss the lowest arrangement, and the barriers have no image lowering or band bending", "the k-mesh is shifted to leave out the zone's centre, so states at a band's very edge aren't sampled; a negative barrier means that the Fermi level lies in the band, and its size is rough", "VASP supplied the band edges' small steps from the k-mesh to the true extrema, and the spin–orbit shift", "in choosing the cells, any more or less N than a stoichiometric face has was priced at whichever end of the semiconductor's range of chemical potentials favours it least", "the search could add or remove outer atoms, so the element that meets the contact needn't be the one that usually ends this face"], "caution": "Some of these results are doubtful; see the notes after them.", "electron_barrier_eV": 1.58, "hole_barrier_eV": 1.58, "hse06_band_gap_eV": 3.15, "interface_energy_J_per_m2": 2.03, "interface_energy_with_no_reservoir_J_per_m2": 2.78, "values_are": "means over the cells", "cells_without_a_result": 0, "barrier_standard_error_eV": 0.27, "barrier_standard_error_is": "from the 0.27 eV by which such a contact's cells usually scatter", "chemical_potentials_against_the_elements_eV": {"Ga": -0.65, "N": -0.65, "Ti": -0.79, "Ni": -0.4}, "cells": [{"contact_face": "(111)", "contact_strains_percent": [2.3, 2.3], "area_angstrom2": 61.6, "formula": "Ga79N63Ni32Ti20", "electron_barrier_eV": 1.58, "hole_barrier_eV": 1.58, "interface_energy_J_per_m2": 2.03, "rough_electron_barrier_at_the_opposite_face_eV": 0.17, "depth_of_the_deepest_atom_whose_bonding_differs_from_the_bulks_angstrom": 5.2, "k_mesh": [4, 4, 1], "largest_force_eV_per_angstrom": 0.174, "relaxation_settled": true, "thickest_mixed_layer_angstrom": 2.5, "contact_atoms": 68, "contact_atoms_over_3.6_angstrom_from_the_semiconductors": 43, "structure_from_the_learned_potential": {"lattice_angstrom": [[-1.594, 8.284, 0.0], [-6.377, -5.523, 0.0], [1.704, 4.313, 38.737]], "species": ["Ni", "Ni", "Ni", "Ni", "Ga", "Ga", "Ga", "Ga", "Ni", "Ni", "Ni", "Ni", "Ti", "Ga", "Ti", "Ti", "N", "N", "N", "N", "N", "N", "N", "Ti", "Ga", "Ga", "Ga", "Ga", "Ga", "Ga", "N", "N", "N", "N", "N", "N", "N", "Ga", "Ga", "Ga", "Ga", "Ga", "Ga", "Ga", "N", "N", "N", "N", "N", "N", "N", "Ga", "Ga", "Ga", "Ga", "Ga", "Ga", "Ga", "N", "N", "N", "N", "N", "N", "N", "Ga", "Ga", "Ga", "Ga", "Ga", "Ga", "Ga", "N", "N", "N", "N", "N", "N", "N", "Ga", "Ga", "Ga", "Ga", "Ga", "Ga", "Ga", "N", "N", "N", "N", "N", "N", "N", "Ga", "Ga", "Ga", "Ga", "Ga", "Ga", "Ga", "N", "N", "N", "N", "N", "N", "N", "Ga", "Ga", "Ga", "Ga", "Ga", "Ga", "Ga", "Ga", "Ga", "Ga", "N", "N", "N", "N", "Ga", "Ga", "Ga", "N", "N", "N", "Ga", "N", "N", "N", "Ga", "Ga", "Ga", "N", "Ti", "N", "N", "N", "Ga", "Ga", "Ga", "Ti", "Ti", "Ti", "Ga", "Ni", "Ni", "Ni", "Ni", "Ga", "Ga", "Ga", "Ga", "Ni", "Ni", "Ni", "Ni", "Ti", "Ti", "Ti", "Ti", "Ni", "Ni", "Ni", "Ni", "Ga", "Ga", "Ga", "Ga", "Ni", "Ni", "Ni", "Ni", "Ti", "Ti", "Ti", "Ti", "Ni", "Ni", "Ni", "Ni", "Ga", "Ga", "Ga", "Ga", "Ni", "Ni", "Ni", "Ni", "Ti", "Ti", "Ti", "Ti"], "cartesian_positions_angstrom": [[-4.944, -3.116, -15.121], [-5.615, 1.061, -14.768], [-1.88, -0.502, -14.705], [-2.518, 3.85, -14.594], [-6.505, -1.368, -14.082], [-7.37, 2.791, -14.014], [-3.347, 1.544, -13.912], [-4.335, 5.59, -13.933], [-2.077, 6.087, -13.284], [-4.11, -0.731, -13.309], [-1.259, 2.344, -12.81], [-5.267, 2.785, -12.734], [-5.044, -3.226, -12.617], [-6.133, 0.515, -12.529], [-1.584, 0.095, -12.276], [-3.125, 3.852, -12.097], [-4.7, 2.835, -10.806], [-1.676, 2.827, -10.814], [-3.058, -0.068, -10.781], [-0.153, 0.009, -10.69], [-3.155, 5.407, -10.69], [-4.825, -2.795, -10.677], [-6.31, 0.089, -10.59], [-6.401, 1.978, -10.191], [-4.7, -0.923, -10.13], [-3.18, 1.756, -10.072], [-6.478, -3.65, -10.059], [-1.508, 4.632, -9.988], [-4.817, 4.636, -9.989], [-1.599, -1.085, -9.914], [-6.374, 1.88, -8.192], [-4.76, -0.916, -8.161], [-3.189, 1.831, -8.14], [-6.401, -3.667, -8.126], [-1.572, 4.599, -8.078], [-4.785, 4.608, -8.081], [-1.594, -0.955, -8.032], [-6.344, 0.016, -7.481], [-4.799, -2.742, -7.46], [-6.376, -5.505, -7.454], [-4.774, 2.761, -7.456], [-3.196, -0.004, -7.439], [-1.603, 2.757, -7.436], [-3.178, 5.494, -7.398], [-4.787, -2.757, -5.524], [-6.368, 0.008, -5.539], [-3.189, 0.002, -5.511], [-4.782, 2.758, -5.527], [0.006, 0.003, -5.523], [-1.598, 2.759, -5.51], [-3.186, 5.514, -5.484], [-6.375, -3.68, -4.858], [-1.581, 4.603, -4.857], [-4.783, -0.918, -4.859], [-6.374, 1.841, -4.862], [-1.59, -0.918, -4.858], [-3.19, 1.842, -4.854], [-4.79, 4.601, -4.857], [-6.377, -3.682, -2.917], [-1.594, 4.602, -2.917], [-4.783, -0.92, -2.917], [-6.377, 1.841, -2.917], [-1.594, -0.92, -2.917], [-3.188, 1.841, -2.917], [-4.783, 4.602, -2.917], [-4.783, -2.761, -2.277], [-6.377, 0.0, -2.277], [-3.188, 0.0, -2.277], [-4.783, 2.761, -2.277], [0.0, 0.0, -2.277], [-1.594, 2.761, -2.277], [-3.188, 5.522, -2.277], [-4.783, -2.761, -0.32], [-6.377, 0.0, -0.32], [-3.188, 0.0, -0.32], [-4.783, 2.761, -0.32], [0.0, 0.0, -0.32], [-1.594, 2.761, -0.32], [-3.188, 5.522, -0.32], [-6.377, -3.682, 0.32], [-1.594, 4.602, 0.32], [-4.783, -0.92, 0.32], [-6.377, 1.841, 0.32], [-1.594, -0.92, 0.32], [-3.188, 1.841, 0.32], [-4.783, 4.602, 0.32], [-6.377, -3.682, 2.277], [-1.594, 4.602, 2.277], [-4.783, -0.92, 2.277], [-6.377, 1.841, 2.277], [-1.594, -0.92, 2.277], [-3.188, 1.841, 2.277], [-4.783, 4.602, 2.277], [-4.783, -2.761, 2.917], [-6.377, 0.0, 2.917], [-3.188, 0.0, 2.917], [-4.783, 2.761, 2.917], [0.0, 0.0, 2.917], [-1.594, 2.761, 2.917], [-3.188, 5.522, 2.917], [-4.755, -2.813, 4.841], [-6.379, 0.046, 4.862], [-3.224, -0.004, 4.939], [-4.774, 2.798, 4.922], [-0.017, -0.02, 4.94], [-1.626, 2.71, 4.84], [-3.159, 5.552, 4.933], [-6.38, -3.686, 5.18], [-1.547, 4.58, 5.567], [-4.849, -0.956, 5.57], [-6.354, 1.878, 5.551], [-1.637, -0.898, 5.617], [-3.232, 1.836, 5.588], [-4.724, 4.628, 5.591], [-4.83, -2.254, 7.711], [-1.543, 3.292, 7.693], [-6.348, 0.19, 8.053], [-1.61, -0.687, 7.624], [-4.787, 4.85, 7.608], [-3.175, 2.106, 7.599], [-6.356, 2.047, 7.574], [-7.946, 2.973, 8.26], [-3.282, 5.812, 8.43], [-3.099, 0.358, 8.421], [-6.391, -3.318, 8.307], [-4.774, -0.615, 8.75], [-1.553, 4.931, 8.751], [-4.772, 3.028, 8.376], [-1.58, 8.524, 10.249], [-3.299, 5.927, 10.429], [-3.029, 0.363, 10.417], [-6.461, -3.307, 10.33], [-4.723, -0.706, 10.657], [-1.525, 4.996, 10.657], [-4.773, 3.069, 10.373], [-1.528, -0.572, 11.062], [-6.261, 0.376, 11.285], [-4.852, -2.586, 11.2], [-1.613, 3.118, 11.247], [-6.412, 2.456, 11.324], [-4.569, 4.808, 11.379], [-3.401, 2.013, 11.356], [-5.82, 0.593, 13.173], [-4.972, -3.094, 13.107], [-2.105, 3.457, 13.124], [-1.668, -0.589, 13.596], [-4.085, 5.22, 13.841], [-7.134, 2.712, 13.752], [-3.344, 1.335, 13.791], [-6.418, -1.508, 14.244], [-4.866, 3.044, 14.671], [-4.014, -1.073, 14.818], [-1.697, 5.836, 14.819], [-0.842, 1.659, 14.84], [-4.796, -3.447, 15.624], [-2.525, 3.532, 15.598], [-5.646, 0.746, 15.709], [-1.643, -0.66, 15.936], [-4.057, 5.331, 16.439], [-7.219, 2.591, 16.426], [-3.256, 1.219, 16.361], [-6.432, -1.571, 16.62], [-0.901, 1.564, 17.339], [-3.975, -1.051, 17.329], [-1.668, 5.864, 17.326], [-4.842, 3.011, 17.232], [-1.658, -0.664, 18.323], [-4.844, -3.412, 18.132], [-2.457, 3.515, 18.082], [-5.643, 0.743, 18.196], [-4.063, 5.299, 18.985], [-7.243, 2.584, 19.001], [-3.231, 1.244, 18.814], [-6.466, -1.55, 19.076], [-4.866, 3.025, 19.761], [-1.664, 5.798, 19.841], [-4.059, -1.116, 19.807], [-0.847, 1.664, 19.813], [-1.599, -0.656, 20.824], [-4.831, -3.437, 20.64], [-2.481, 3.521, 20.546], [-5.715, 0.708, 20.76], [-4.052, 5.325, 21.494], [-7.225, 2.568, 21.559], [-3.26, 1.189, 21.261], [-6.432, -1.576, 21.539], [-4.848, 2.944, 22.21], [-1.668, 5.834, 22.328], [-3.975, -1.052, 22.255], [-0.879, 1.622, 22.295], [-5.657, 0.689, 23.338], [-2.452, 3.488, 23.078], [-4.855, -3.418, 23.144], [-1.652, -0.64, 23.321]]}, "structure_relaxed_in_r2scan": {"lattice_angstrom": [[-1.594, 8.284, 0.0], [-6.377, -5.523, 0.0], [1.63, 4.401, 38.691]], "species": ["Ni", "Ni", "Ni", "Ni", "Ga", "Ga", "Ga", "Ga", "Ni", "Ni", "Ni", "Ni", "Ti", "Ga", "Ti", "Ti", "N", "N", "N", "N", "N", "N", "N", "Ti", "Ga", "Ga", "Ga", "Ga", "Ga", "Ga", "N", "N", "N", "N", "N", "N", "N", "Ga", "Ga", "Ga", "Ga", "Ga", "Ga", "Ga", "N", "N", "N", "N", "N", "N", "N", "Ga", "Ga", "Ga", "Ga", "Ga", "Ga", "Ga", "N", "N", "N", "N", "N", "N", "N", "Ga", "Ga", "Ga", "Ga", "Ga", "Ga", "Ga", "N", "N", "N", "N", "N", "N", "N", "Ga", "Ga", "Ga", "Ga", "Ga", "Ga", "Ga", "N", "N", "N", "N", "N", "N", "N", "Ga", "Ga", "Ga", "Ga", "Ga", "Ga", "Ga", "N", "N", "N", "N", "N", "N", "N", "Ga", "Ga", "Ga", "Ga", "Ga", "Ga", "Ga", "Ga", "Ga", "Ga", "N", "N", "N", "N", "Ga", "Ga", "Ga", "N", "N", "N", "Ga", "N", "N", "N", "Ga", "Ga", "Ga", "N", "Ti", "N", "N", "N", "Ga", "Ga", "Ga", "Ti", "Ti", "Ti", "Ga", "Ni", "Ni", "Ni", "Ni", "Ga", "Ga", "Ga", "Ga", "Ni", "Ni", "Ni", "Ni", "Ti", "Ti", "Ti", "Ti", "Ni", "Ni", "Ni", "Ni", "Ga", "Ga", "Ga", "Ga", "Ni", "Ni", "Ni", "Ni", "Ti", "Ti", "Ti", "Ti", "Ni", "Ni", "Ni", "Ni", "Ga", "Ga", "Ga", "Ga", "Ni", "Ni", "Ni", "Ni", "Ti", "Ti", "Ti", "Ti"], "cartesian_positions_angstrom": [[-4.891, -3.122, -15.092], [-5.579, 1.025, -14.765], [-1.838, -0.484, -14.668], [-2.434, 3.865, -14.567], [-6.412, -1.401, -14.076], [-7.324, 2.746, -14.007], [-3.307, 1.569, -13.889], [-4.312, 5.624, -13.966], [-2.096, 6.114, -13.247], [-4.058, -0.674, -13.234], [-1.251, 2.441, -12.78], [-5.257, 2.745, -12.668], [-5.012, -3.277, -12.648], [-6.167, 0.477, -12.53], [-1.54, 0.175, -12.302], [-3.141, 3.879, -12.164], [-4.731, 2.818, -10.738], [-1.684, 2.828, -10.762], [-3.076, -0.054, -10.773], [-0.164, -0.001, -10.625], [-3.165, 5.42, -10.672], [-4.822, -2.797, -10.688], [-6.334, 0.076, -10.567], [-6.427, 1.963, -10.218], [-4.712, -0.931, -10.154], [-3.195, 1.769, -10.074], [-6.479, -3.641, -10.081], [-1.543, 4.622, -9.989], [-4.815, 4.634, -10.0], [-1.63, -1.078, -9.935], [-6.375, 1.875, -8.175], [-4.767, -0.916, -8.15], [-3.194, 1.833, -8.114], [-6.402, -3.667, -8.114], [-1.581, 4.603, -8.059], [-4.79, 4.609, -8.065], [-1.603, -0.953, -8.028], [-6.349, 0.021, -7.493], [-4.804, -2.743, -7.469], [-6.377, -5.51, -7.474], [-4.786, 2.758, -7.466], [-3.201, -0.005, -7.449], [-1.604, 2.756, -7.446], [-3.187, 5.497, -7.408], [-4.79, -2.756, -5.515], [-6.37, 0.008, -5.53], [-3.191, 0.002, -5.504], [-4.785, 2.76, -5.516], [0.003, 0.002, -5.52], [-1.599, 2.759, -5.502], [-3.188, 5.515, -5.478], [-6.378, -3.682, -4.866], [-1.584, 4.602, -4.864], [-4.786, -0.917, -4.865], [-6.378, 1.841, -4.868], [-1.593, -0.918, -4.866], [-3.193, 1.842, -4.861], [-4.792, 4.601, -4.863], [-6.377, -3.682, -2.917], [-1.594, 4.602, -2.917], [-4.783, -0.92, -2.917], [-6.377, 1.841, -2.917], [-1.594, -0.92, -2.917], [-3.188, 1.841, -2.917], [-4.783, 4.602, -2.917], [-4.783, -2.761, -2.277], [-6.377, 0.0, -2.277], [-3.188, 0.0, -2.277], [-4.783, 2.761, -2.277], [0.0, 0.0, -2.277], [-1.594, 2.761, -2.277], [-3.188, 5.522, -2.277], [-4.783, -2.761, -0.32], [-6.377, 0.0, -0.32], [-3.188, 0.0, -0.32], [-4.783, 2.761, -0.32], [0.0, 0.0, -0.32], [-1.594, 2.761, -0.32], [-3.188, 5.522, -0.32], [-6.377, -3.682, 0.32], [-1.594, 4.602, 0.32], [-4.783, -0.92, 0.32], [-6.377, 1.841, 0.32], [-1.594, -0.92, 0.32], [-3.188, 1.841, 0.32], [-4.783, 4.602, 0.32], [-6.377, -3.682, 2.277], [-1.594, 4.602, 2.277], [-4.783, -0.92, 2.277], [-6.377, 1.841, 2.277], [-1.594, -0.92, 2.277], [-3.188, 1.841, 2.277], [-4.783, 4.602, 2.277], [-4.783, -2.761, 2.917], [-6.377, 0.0, 2.917], [-3.188, 0.0, 2.917], [-4.783, 2.761, 2.917], [0.0, 0.0, 2.917], [-1.594, 2.761, 2.917], [-3.188, 5.522, 2.917], [-4.758, -2.825, 4.816], [-6.381, 0.026, 4.851], [-3.201, -0.006, 4.895], [-4.77, 2.776, 4.905], [-0.004, -0.02, 4.904], [-1.608, 2.689, 4.811], [-3.173, 5.548, 4.887], [-6.367, -3.689, 5.46], [-1.582, 4.559, 5.536], [-4.813, -0.959, 5.556], [-6.364, 1.862, 5.537], [-1.614, -0.904, 5.585], [-3.207, 1.824, 5.552], [-4.735, 4.62, 5.546], [-4.76, -2.339, 7.641], [-1.562, 3.184, 7.615], [-6.285, 0.104, 8.018], [-1.587, -0.766, 7.601], [-4.741, 4.782, 7.574], [-3.171, 2.005, 7.587], [-6.331, 1.97, 7.57], [-7.938, 2.986, 8.172], [-3.206, 5.721, 8.378], [-3.086, 0.245, 8.425], [-6.345, -3.495, 7.451], [-4.76, -0.763, 8.772], [-1.476, 4.789, 8.712], [-4.751, 2.959, 8.331], [-1.598, 8.602, 10.124], [-3.247, 5.867, 10.381], [-3.015, 0.291, 10.452], [-6.506, -3.604, 11.341], [-4.721, -0.771, 10.677], [-1.49, 4.885, 10.613], [-4.75, 3.029, 10.334], [-1.471, -0.632, 11.01], [-6.266, 0.333, 11.254], [-4.789, -2.589, 11.327], [-1.704, 3.086, 11.32], [-6.413, 2.407, 11.154], [-4.528, 4.767, 11.359], [-3.436, 1.939, 11.391], [-5.898, 0.693, 13.146], [-4.8, -3.02, 13.223], [-2.216, 3.514, 13.154], [-1.832, -0.582, 13.548], [-3.963, 5.197, 13.793], [-7.364, 2.956, 13.331], [-3.493, 1.39, 13.853], [-6.44, -1.432, 14.24], [-5.015, 3.121, 14.655], [-4.066, -0.971, 14.903], [-1.728, 5.913, 14.829], [-0.881, 1.713, 14.804], [-4.9, -3.358, 15.724], [-2.568, 3.556, 15.592], [-5.661, 0.849, 15.695], [-1.661, -0.529, 15.896], [-4.087, 5.417, 16.412], [-7.266, 2.655, 16.397], [-3.289, 1.311, 16.388], [-6.482, -1.466, 16.579], [-0.885, 1.714, 17.299], [-4.023, -0.983, 17.372], [-1.667, 5.95, 17.332], [-4.891, 3.124, 17.205], [-1.683, -0.571, 18.283], [-4.889, -3.332, 18.163], [-2.501, 3.616, 18.064], [-5.668, 0.832, 18.186], [-4.126, 5.393, 18.943], [-7.284, 2.629, 19.003], [-3.252, 1.335, 18.843], [-6.504, -1.46, 19.011], [-4.894, 3.097, 19.749], [-1.705, 5.884, 19.841], [-4.074, -1.018, 19.821], [-0.874, 1.738, 19.793], [-1.617, -0.554, 20.799], [-4.845, -3.372, 20.645], [-2.503, 3.59, 20.524], [-5.736, 0.793, 20.748], [-4.075, 5.42, 21.464], [-7.255, 2.635, 21.547], [-3.289, 1.291, 21.258], [-6.445, -1.496, 21.506], [-4.896, 3.051, 22.213], [-1.681, 5.873, 22.328], [-3.982, -0.94, 22.243], [-0.891, 1.718, 22.245], [-5.68, 0.756, 23.354], [-2.486, 3.567, 23.051], [-4.879, -3.351, 23.124], [-1.655, -0.557, 23.348]]}}], "notes_on_the_results": {"notes": ["in its cell the two crystals have mixed, so the interface isn't abrupt: the barrier there is that of the mixed layer found, and not of the contact's own crystal and face, and the interface energy includes the heat of that reaction, as far as this thin cell and short search let it go", "the search could add or remove atoms at the chemical potentials given, as if from a reservoir, and the interface energy includes what that gained; had the two crystals been their only source, with pure elements left over, the same cells would give 2.78 J/m², or less if those elements reacted in turn"]}, "run_times": ["structure search with the learned potential PET-MAD (194 atoms): 1,013 s on 16 vCPUs (AMD EPYC).", "r²SCAN relaxation in our DFT code (194 atoms): 564 s on 16 vCPUs (AMD EPYC).", "r²SCAN single point in our DFT code (194 atoms): 1,772 s on 16 vCPUs (AMD EPYC)."]}